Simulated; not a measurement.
{"formula": "Sr2AuAs", "space_group": "Fm-3m", "property": "band gap", "method": {"name": "HSE06, without phonons or spin–orbit coupling, but for the values that name the coupling", "program": "dft"}, "notes": ["HSE06's band edges were sought on its k-mesh, at points where the ground state's bands lie at or near their edges, and where its own levels pointed to a narrower gap. So a place that symmetry doesn't fix is usually taken from those bands, and is only rough.", "The change that spin–orbit coupling makes to the gap is from HSE06 made self-consistent with it.", "In our tests on 16 gaps under 4 eV, HSE06 with the coupling was 0.2 eV narrower than measured on average, and it can be 1 eV narrower in an ionic crystal.", "Coordinates of k are in the reciprocal axes of the conventional cell."], "structure": {"cell": {"a": 7.561}, "sites": [["Sr", "8c", 0.25, 0.25, 0.25], ["Au", "4a", 0, 0, 0], ["As", "4b", 0.5, 0.5, 0.5]], "relaxed_in": "r²SCAN+rVV10", "starting_structure": "a calculated one from the Materials Project"}, "values": {"band_gap_eV": 0.78, "gap_type": "indirect", "valence_top_at": "L", "conduction_bottom_at": "near k = (0.43, 0, 0)", "least_direct_gap_eV": 1.11, "least_direct_gap_at": "L", "band_gap_with_spin_orbit_eV": 0.72, "least_direct_gap_with_spin_orbit_eV": 0.82}, "ground_state": {"method": "r²SCAN+rVV10", "program": "dft", "energy_above_hull_meV_per_atom": 37, "band_gap_eV": 0.72, "band_gap_with_spin_orbit_eV": 0.65, "magnetic_order": "none"}, "notes_on_the_results": {"on_the_method": {"known_error": "In our tests on 27 semiconductors to which it gave under 1 eV, HSE06 missed the measured gap by 0.2 eV on average."}}, "run_times": {"this_property": ["HSE06 single point with band energies, 2 runs (4 atoms): 8 s (3×3×3 k-mesh, bands at 2 k-points) and 14 s (5×5×5 k-mesh, bands at 3 k-points) on 16 vCPUs (AMD EPYC).", "HSE06+SOC single point with band energies (4 atoms, 3×3×3 k-mesh, bands at 2 k-points): 30 s on 16 vCPUs (AMD EPYC).", "Together these used 14 vCPU-minutes."]}}